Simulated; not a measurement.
{"material": "amorphous As₄₅S₅₅", "family": "infrared chalcogenide glasses", "design": {"base": "S", "second": "As", "second_percent": 45, "third": null, "third_percent": 0, "fourth": null, "fourth_percent": 0}, "nominal_atomic_percent": {"As": 45.0, "S": 55.0}, "method": "A learned potential (a NEP) cooled 6 melts of about 100 atoms (starting temperature 1200 K) at 0.7 K/ps, under 0.3 GPa, and another, PET-MAD, annealed them. r²SCAN+rVV10 then relaxed each glass's atoms and volume at 0 K. The melts were cooled under a load, which was chosen to bring six trial glasses near their measured densities. So fast a quench leaves more disorder than a real glass has, and the composition may really crystallise or unmix. VASP then calculated the cells in r²SCAN+rVV10 at one k-point, without spin. A cell counts as relaxed if no force is over 0.15 eV/Å. A learned potential proposes how the ions follow a strain or a field, and directions in which it slides are pinned. That can leave one cell's modulus a fifth too high. The moduli are Voigt's averages, an upper bound. Neighbours are counted within 0.4 Å of the sum of their covalent radii but not across four-membered rings, and their means are over the atoms. The mean bond length averages each kind of bond's median. The formation energy is from the elements' crystals and molecules, whose runs had their own cutoff and k-meshes, with no correction. The electrons' responses are plain r²SCAN's. The spectrum is of independent electrons on a finer mesh, with the empty bands raised by HSE06's shift. Tauc's line is fitted where α is 100,000 to 400,000 per cm. The index is at 1550 nm, from that spectrum alone. The index leaves out the defects' absorption, below the Tauc gap or under 0.25 eV in r²SCAN. A nearly gapless cell's index can be a fifth from the others'.", "check_against_measurements": {"summary": "Against measurements on chalcogenide films and glasses, this method's mean error, and its root-mean-square error in a change, were: density 3% low and 4% (32 cases, and 1 with no value); Young's modulus 14% low and 20% (32 cases); index 7% high and 11% (18 cases); dielectric constant κ 4% high and 24% (8 cases, and 2 with no value); Tauc gap 22% low and 29% (27 cases). Over amorphous materials of all sorts, they were 1% high and 2% for 50 bond lengths, and 1% high and 13% for 53 coordination numbers. Between like materials the Tauc gap did no better than predicting no change. There were too few cases to judge dielectric constant κ. No formation energy or thermal conductivity was compared.", "properties": {"density": {"bar": "met", "least_change_taken_as_resolved": "10%"}, "Young's modulus": {"bar": "missed, with an error in a change of 20%, against a bar of 13% and 44% for predicting no change", "least_change_taken_as_resolved": "22%"}, "refractive index": {"bar": "missed, with an error in a change of 11%, against a bar of 3.5% and 22% for predicting no change", "least_change_taken_as_resolved": "13%"}, "mean bond length": {"bar": "missed, with an error in a change of 2.7% among films, against a bar of 2% and 22% for predicting no change", "least_change_taken_as_resolved": "4%"}, "mean coordination number": {"bar": "missed, with an error in a change of 13% (15% among films), against a bar of 10% and 69% for predicting no change", "least_change_taken_as_resolved": "17%"}}, "failed": {"Tauc gap, between like materials": "an error in a change of 29%, against a bar of 9% and 24% for predicting no change"}}, "remarks": ["Tauc's line is fitted to the cells' mean r²SCAN spectrum of independent electrons, raised by that much, where α is 100,000 to 400,000 cm⁻¹."], "density_g_per_cm3": {"mean": 3.222, "standard_error": 0.021, "cells": 6}, "youngs_modulus_gpa": {"mean": 15.643, "standard_error": 0.894, "cells": 5}, "refractive_index": {"mean": 2.541, "standard_error": 0.025, "cells": 4}, "static_dielectric_constant": {"mean": 10.676, "standard_error": 1.091, "cells": 4}, "tauc_gap_ev": {"mean": 1.956, "standard_error": 0.047, "cells": 4}, "mean_coordination": {"mean": 2.443, "standard_error": 0.004, "cells": 6}, "mean_bond_length_angstrom": {"mean": 2.304, "standard_error": 0.001, "cells": 6}, "formation_energy_ev_per_atom": {"mean": -0.057, "standard_error": 0.003, "cells": 6}, "reuss_lower_bound_on_youngs_modulus_gpa": 13.71, "neighbours": {"As": {"As": {"number": 0.57, "median_distance_angstrom": 2.533}, "S": {"number": 2.426, "median_distance_angstrom": 2.277}}, "S": {"As": {"number": 1.985, "median_distance_angstrom": 2.277}}}, "spectrum": {"note": "Near and below the gap it includes the defect states that so fast a quench leaves.", "photon_energy_ev": [1.0, 1.5, 2.0, 2.5, 3.0, 3.5, 4.0, 4.5, 5.0], "epsilon_2": [0.229, 0.148, 0.444, 1.467, 3.511, 5.556, 7.214, 8.074, 8.456]}, "notes_on_the_results": {"remarks": ["Cell 6 gave no elastic constants. They came out unstable, which this method's noise can cause.", "HSE06's highest filled and lowest empty levels at Γ, which may be a defect's, lie 2.06, 0.70, 1.66, 1.81 eV apart in the cells. It puts the six levels on each side of the gap 0.55 eV further apart, on average, than r²SCAN does.", "The cells' own indices are 2.595, 2.507, 2.492, 2.569, and those cells' mean density is 3.229 g/cm³."]}, "run_times": ["melt and quench on a learned NEP in LAMMPS, and an anneal on PET-MAD-S 1.6, 6 runs (98 to 102 atoms): 1,217 to 1,537 s each on 4 vCPUs (AMD EPYC).", "r²SCAN+rVV10 relaxation in VASP, 6 runs (98 to 102 atoms): 311 to 1,939 s each on 16 vCPUs (AMD EPYC, Intel Xeon).", "r²SCAN response to a field in VASP, 4 runs (98 to 102 atoms): 1,039 to 4,708 s each on 16 vCPUs (AMD EPYC, Intel Xeon).", "r²SCAN+rVV10 force constants in VASP, 4 runs (98 to 102 atoms): 478 to 748 s each on 16 vCPUs (AMD EPYC, Intel Xeon).", "r²SCAN+rVV10 elastic constants in VASP, 5 runs (98 to 102 atoms): 613 to 1,278 s each on 16 vCPUs (Intel Xeon).", "HSE06 levels in VASP, 4 runs (98 to 102 atoms): 133 to 203 s each on 16 vCPUs (AMD EPYC, Intel Xeon).", "r²SCAN optical spectrum in VASP, 4 runs (98 to 102 atoms): 396 to 467 s each on 16 vCPUs (Intel Xeon).", "r²SCAN+rVV10 elastic constants in VASP, with no result: 1,058 s on 16 vCPUs (AMD EPYC)."]}